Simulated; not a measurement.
{"formula": "La2YSnO", "space_group": "P4/mmm", "property": "electric field gradients and quadrupole couplings", "method": {"name": "r²SCAN", "program": "dft", "known_error": "In our tests on 74 crystals, 83 quadrupole couplings of various elements lay typically 10% from the measured ones, and within 25% four times in five, though small ones can be far off."}, "notes": ["The gradients are for atoms at rest. Vzz is the tensor's principal value of largest size. A coupling is the size of eQVzz/h, for the isotope's tabulated quadrupole moment Q (Stone, IAEA, INDC(NDS)-0833, 2021).", "Spin–orbit coupling is left out, which can move the gradients at and beside Sn. In our tests it moved some heavy elements' by next to nothing, and Bi's in Bi₂Se₃ by over half."], "caution": "Some of these results are doubtful; see the notes after them.", "values": {"sites": {"La": {"Vzz_1e21_V_per_m2": -6.76, "asymmetry": 0.05, "Vzz_axis": "at right angles to c (towards a neighbouring O)", "isotope": "139La", "quadrupole_coupling_size_MHz": 33.7, "highest_NQR_line_MHz": 7.21}, "Y": {"Vzz_1e21_V_per_m2": -11.2, "asymmetry": 0.0}, "Sn": {"Vzz_1e21_V_per_m2": -8.18, "asymmetry": 0.0}, "O": {"Vzz_1e21_V_per_m2": -0.79, "asymmetry": 0.0, "isotope": "17O", "quadrupole_coupling_size_MHz": 0.49, "highest_NQR_line_MHz": 0.147}}}, "structure": {"cell": {"a": 5.129, "c": 4.7}, "sites": [["La", "2e", 0, 0.5, 0.5], ["Y", "1a", 0, 0, 0], ["Sn", "1c", 0.5, 0.5, 0], ["O", "1b", 0, 0, 0.5]], "relaxed_in": "r²SCAN", "starting_structure": "a calculated one from the Alexandria database"}, "ground_state": {"method": "r²SCAN", "program": "dft", "energy_above_hull_meV_per_atom": 107, "magnetic_order": "none"}, "notes_on_the_results": {"notes": ["Among the atoms of La, Vzz lies along 2 different directions.", "At Y, Sn and O, a coarser mesh of k-points may change the gradient by up to a quarter, or by 0.04 × 10²¹ V/m² where it is small."]}, "run_times": {"this_property": ["r²SCAN single point with electric field gradients, 2 runs (5 atoms): 11 s (1,458 k-points) and 19 s (3,168 k-points) on 4 vCPUs (AMD EPYC)."]}}